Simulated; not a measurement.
{"formula": "SrCuGa2", "space_group": "Cmcm", "property": "electric field gradients and quadrupole couplings", "method": {"name": "r²SCAN", "program": "dft", "known_error": "In our tests on 74 crystals, 83 quadrupole couplings of various elements lay typically 10% from the measured ones, and within 25% four times in five, though small ones can be far off."}, "notes": ["The gradients are for atoms at rest. Vzz is the tensor's principal value of largest size. A coupling is the size of eQVzz/h, for the isotope's tabulated quadrupole moment Q (Stone, IAEA, INDC(NDS)-0833, 2021)."], "caution": "Some of these results are doubtful; see the notes after them.", "values": {"sites": {"Sr": {"Vzz_1e21_V_per_m2": 5.48, "asymmetry": 0.72, "isotope": "87Sr", "quadrupole_coupling_size_MHz": 40.4, "highest_NQR_line_MHz": 6.44}, "Cu": {"Vzz_1e21_V_per_m2": -1.9, "asymmetry": 0.91, "Vzz_axis": "along a", "isotope": "63Cu", "quadrupole_coupling_size_MHz": 10.1, "highest_NQR_line_MHz": 5.7}, "Ga": {"Vzz_1e21_V_per_m2": 5.29, "asymmetry": 0.52, "isotope": "69Ga", "quadrupole_coupling_size_MHz": 21.9, "highest_NQR_line_MHz": 11.4}}}, "structure": {"cell": {"a": 4.081, "b": 11.564, "c": 7.079}, "sites": [["Sr", "4c", 0, 0.0492, 0.25], ["Cu", "4c", 0, 0.7724, 0.25], ["Ga", "8f", 0, 0.3272, 0.0621]], "relaxed_in": "r²SCAN", "starting_structure": "a calculated one from the Alexandria database"}, "ground_state": {"method": "r²SCAN", "program": "dft", "energy_above_hull_meV_per_atom": 47, "magnetic_order": "none"}, "notes_on_the_results": {"notes": ["At Cu, a coarser mesh of k-points changes the gradient by 8%.", "By Löwdin's projections, Cu's d orbitals hold 9.69 electrons, and dxy + dx²−y² − (dxz + dyz)/2 − dz² is +0.02, with z along the axis of Vzz. These counts move charge from anions to cations, so they compare only between sites with like neighbours, and to about 0.03 electron. A positive imbalance makes Vzz more positive, but uneven p orbitals, which aren't counted, often outweigh it.", "At Sr and Ga, a coarser mesh of k-points may change the gradient by up to a quarter, or by 0.04 × 10²¹ V/m² where it is small.", "Where the asymmetry is near 1, Vzz's sign and axis say little."]}, "run_times": {"this_property": ["r²SCAN single point with electric field gradients, 2 runs (8 atoms): 11 s (1,152 k-points) and 24 s (2,400 k-points) on 16 vCPUs (AMD EPYC).", "r²SCAN single point (8 atoms, 540 k-points): 34 s on 4 vCPUs (AMD EPYC).", "Together these used 12 vCPU-minutes."]}}